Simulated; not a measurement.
{"formula": "PbF2", "space_group": "Fm-3m", "property": "the elastic constants, and the bulk, shear and Young's moduli, in a hybrid", "method": {"name": "small strains in a hybrid, starting from the crystal as relaxed in HSEsol", "program": "dft", "run_in": "HSEsol", "as_run": ["The DFT code strained the relaxed crystal in HSEsol. Its stresses are corrected for a coarse k-mesh by runs of r²SCAN."], "in_general": "The crystal is strained slightly along each independent direction, in the hybrid that relaxed it and its own magnetic order. Each cell's atoms are relaxed on a coarse k-mesh, and r²SCAN's change of stress on a fine one corrects for that, except in a magnetic or correlated insulator, or where a strain nearly closes r²SCAN's gap. The moduli are Hill's means at 0 K. The DFT code relaxes the crystal and each strained cell's atoms, and gives the stresses. Our own scripts combine them and fit the constants."}, "notes": ["The DFT code strained the relaxed crystal in HSEsol. Its stresses are corrected for a coarse k-mesh by runs of r²SCAN."], "structure": {"cell": {"a": 5.877}, "sites": [["Pb", "4a", 0, 0, 0], ["F", "8c", 0.25, 0.25, 0.25]], "relaxed_in": "HSEsol", "starting_structure": "a measured one from the Crystallography Open Database"}, "values": {"bulk_modulus_in_GPa": 80, "shear_modulus_in_GPa": 26, "Young's_modulus_in_GPa": 71}, "notes_on_the_results": {"notes": ["Elastic constants in GPa (atoms relaxed under strains of about 1%): C₁₁ = 118, C₁₂ = 60.6, C₄₄ = 24.5.", "A polycrystal, by Hill's mean: bulk modulus 79.7 GPa, shear modulus 26.1 GPa, Young's modulus 70.6 GPa, Poisson's ratio 0.35.", "Held at the hybrid's lattice and not its own, and with its atoms relaxed, r²SCAN gives a bulk modulus of 85.9 GPa and a shear modulus of 24.8 GPa."]}, "run_times": {"this_calculation": ["r²SCAN relaxation in a fixed cell for the elastic constants, 3 runs (3 atoms, 7×7×7 k-mesh): from 1 s (1 step) to 4 s (3 steps) on 4 vCPUs (AMD EPYC), summing to 9 s.", "HSEsol relaxation in a fixed cell for the elastic constants, 2 runs (3 atoms, 4×4×4 k-mesh, 3 steps): 7 s each on 16 vCPUs (AMD EPYC).", "r²SCAN single point for the elastic constants, 4 runs (3 atoms): from 1 s (4×4×4 k-mesh) to 2 s (7×7×7 k-mesh) on 4 vCPUs (AMD EPYC), summing to 5 s.", "Together these used 4.7 vCPU-minutes."]}}